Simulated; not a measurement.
{"formula": "Na4Au2BiSb", "space_group": "Amm2", "property": "electric field gradients and quadrupole couplings", "method": {"name": "r²SCAN+rVV10", "program": "dft", "known_error": "These runs use's own PAW data, which differ from the ground state's."}, "notes": ["Spin–orbit coupling is left out, which can move the gradients at and beside Au, Bi and Sb. In our tests it moved some heavy elements' by next to nothing, and Bi's in Bi₂Se₃ by over half.", "The remaining notes are on the crystal's structure and ground state.", "The ground state's two gaps alone don't show whether spin–orbit coupling has inverted the bands.", "Without spin–orbit coupling, the gap in r²SCAN+rVV10 of a compound of Pb, Bi or Po can be far wider than the real one, as it is in PbTe and Bi₂Te₃.", "With spin–orbit coupling a gap in r²SCAN+rVV10 is usually too narrow, unless the bands are inverted, so it needn't be nearer the real one than the gap without."], "structure": {"cell": {"a": 5.835, "b": 9.261, "c": 7.58}, "sites": [["Na", "4d", 0, 0.1777, 0], ["Na", "4e", 0.5, 0.1807, 0.3353], ["Au", "4c", 0.2495, 0, 0.6772], ["Bi", "2a", 0, 0, 0.3671], ["Sb", "2b", 0.5, 0, 0.9729]], "relaxed_in": "r²SCAN+rVV10", "starting_structure": "a calculated one from the Open Quantum Materials Database"}, "values": {"sites": {"Na1": {"Vzz_1e21_V_per_m2": -0.37, "asymmetry": 0.17, "isotope": "23Na", "quadrupole_coupling_size_MHz": 0.923, "highest_NQR_line_MHz": 0.464}, "Na2": {"Vzz_1e21_V_per_m2": -0.53, "asymmetry": 0.13, "isotope": "23Na", "quadrupole_coupling_size_MHz": 1.34, "highest_NQR_line_MHz": 0.672}, "Au": {"Vzz_1e21_V_per_m2": -37.6, "asymmetry": 0.61, "isotope": "197Au", "quadrupole_coupling_size_MHz": 497, "highest_NQR_line_MHz": 264}, "Bi": {"Vzz_1e21_V_per_m2": -34.9, "asymmetry": 0.64, "Vzz_axis": "along b", "isotope": "209Bi", "quadrupole_coupling_size_MHz": 357, "highest_NQR_line_MHz": 57.4}, "Sb": {"Vzz_1e21_V_per_m2": -14.6, "asymmetry": 0.26, "isotope": "121Sb", "quadrupole_coupling_size_MHz": 191, "highest_NQR_line_MHz": 56.6}}}, "ground_state": {"method": "r²SCAN+rVV10", "program": "dft", "energy_above_hull_meV_per_atom": 2, "magnetic_order": "none"}, "notes_on_the_results": {"notes": ["The gradients are for atoms at rest. Vzz is the tensor's principal value of largest size. A coupling is the size of eQVzz/h, for the isotope's tabulated quadrupole moment Q (Stone, IAEA, INDC(NDS)-0833, 2021, and for Bi arXiv:2503.19488). A site's number counts its element's sites in the structure's order.", "By Löwdin's projections in the DFT code, Bi's p orbital along the axis of Vzz holds 1.58 electrons, and the two across it 1.36 each on average. These counts move charge from anions to cations, so they compare only between sites with like neighbours, and to about 0.03 electron. In our tests such counts followed large changes of a gradient, but not always those of about 10%.", "The gradient at Au is less sure than the known error says. Those of linear gold(I) were 11 to 38% too small, and those of square-planar gold(III) up to 1.9 mm/s off, most of all where the measured one is near zero."]}, "run_times": {"this_property": ["r²SCAN+rVV10 single point with electric field gradients (8 atoms, 192 k-points): 16 s on 4 vCPUs (Intel Xeon).", "r²SCAN+rVV10 single point (8 atoms, 192 k-points): 48 s on 4 vCPUs (Intel Xeon).", "Together these used 4.3 vCPU-minutes."]}}